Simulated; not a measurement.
{"formula": "Mg3Pt4Si2", "space_group": "C2/m", "property": "Bader charges", "method": {"name": "r²SCAN, with Bader's analysis of the density", "program": "our DFT code", "known_error": "In our tests on over 100 crystals, our DFT code's and VASP's mean charges of an element differed by 0.01 e in the median, and by about 0.3 e at most, in perchlorates, where our DFT code's match a calculation with all the electrons."}, "notes": ["Sites are numbered by element in the order of the structure's list, and are given only where an element's atoms differ by 0.05 e or more.", "A Bader charge is not an oxidation state: in a salt it's usually smaller, and in an alloy it also counts how the atoms share the space.", "Our own script averages the atoms' charges, and gives any maximum of the density on a bond between two like atoms of a non-metal or metalloid to those atoms.", "Electrons between the atoms, as in an electride, count as an atom's unless the density has a maximum there.", "The values leave out spin–orbit coupling."], "values": {"mean_charges_e": {"Mg": 1.64, "Pt": -1.82, "Si": 1.18}, "charges_of_unlike_sites_e": {"Pt1": -1.91, "Pt2": -1.73}, "mean_basin_volumes_Å3": {"Mg": 5.6, "Pt": 26.4, "Si": 11.5}}, "structure": {"cell": {"a": 9.71, "b": 4.219, "c": 8.117, "beta": 119.19}, "sites": [["Mg", "2a", 0, 0, 0], ["Mg", "4i", 0.3564, 0, 0.3107], ["Pt", "4i", 0.0744, 0, 0.3896], ["Pt", "4i", 0.274, 0, 0.9115], ["Si", "4i", 0.3367, 0, 0.6697]], "relaxed_in": "r²SCAN", "starting_structure": "a calculated one from the Alexandria database"}, "ground_state": {"method": "r²SCAN", "program": "our DFT code", "energy_above_hull_meV_per_atom": 78, "magnetic_order": "none"}, "run_times": {"this_property": ["Our DFT code, r²SCAN single point with Bader charges (9 atoms, 720 k-points): 15 s on 16 vCPUs (AMD EPYC)."]}}